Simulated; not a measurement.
{"formula": "CrSbSe2", "space_group": "R-3m", "property": "Mössbauer parameters", "of": {"nucleus": "121Sb"}, "method": {"name": "r²SCAN", "program": "dft", "known_error": "In our tests its isomer shifts missed 16 measured ones by 0.5 mm/s on average, and its quadrupole couplings missed 83 measured ones of various elements, three of them Sb's, by 10% in the median."}, "notes": ["The parameters are for atoms at rest. Velocities are for the γ ray of 37.13 keV. The coupling is eQVzz, for the ground level's tabulated quadrupole moment Q of −543 mb (Stone, IAEA, INDC(NDS)-0833, 2021).", "The hyperfine field rests on the calculated magnetic order, leaves out its orbital and dipolar parts, and isn't given as a value. At Sb in Pd₂MnSb it was 15% too large (Phys. Rev. C 13, OSTI 7362589).", "The isomer shift is against InSb, from the density at the nucleus by a straight line that is fitted to the measured shifts of 16 sites. In our tests that line put InSb itself at +0.47 mm/s, and not at zero. How well it ranks similar crystals hasn't been tested.", "Spin–orbit coupling is left out, which can move the gradients at and beside Sb. In our tests it moved some heavy elements' by next to nothing, and Bi's in Bi₂Se₃ by over half.", "The gradients are those of the magnetic state, whose order, uneven filling of the orbitals or slight distortion can give a site a gradient or an asymmetry that the structure's symmetry forbids.", "The remaining notes are on the crystal's structure and ground state.", "Without a U, r²SCAN can turn an insulating sulfide or selenide with moments into a metal, as r²SCAN did GaV₄S₈ in our tests, though most such metals had no gap in HSE06 either.", "r²SCAN can give a metal moments that are too large, or that the real one lacks, and can choose the wrong order."], "caution": "The crystal's structure or ground state is in some doubt; see the notes after the results.", "values": {"sites": {"Sb": {"isomer_shift_mm_per_s": -5.38, "quadrupole_coupling_mm_per_s": -10.08, "Vzz_1e21_V_per_m2": 23.0, "asymmetry": 0, "Vzz_axis": "along c (towards a neighbouring Se)", "contact_hyperfine_field_T": null}}}, "structure": {"cell": {"a": 3.62, "c": 25.3}, "sites": [["Cr", "3a", 0, 0, 0], ["Sb", "3b", 0, 0, 0.5], ["Se", "6c", 0, 0, 0.388]], "relaxed_in": "r²SCAN", "starting_structure": "a calculated one from the Alexandria database"}, "ground_state": {"method": "r²SCAN", "program": "dft", "energy_above_hull_meV_per_atom": 91, "magnetic_order": "antiferromagnetic", "kind_of_order_is_decided_in_this_method": false}, "notes_on_the_results": {"notes": ["At Sb the calculation gives a contact hyperfine field of zero.", "By Löwdin's projections, Sb's valence shell holds 1.93 s and 2.85 p electrons, of which the p orbital along the axis of Vzz holds 0.75 electrons, and the two across it 1.05 each on average. These counts move charge from anions to cations, so they compare only between sites with like neighbours, and to about 0.03 electron. In our tests such counts followed large changes of a gradient, but not always those of about 10%. In a few test crystals an s electron was worth about −19 mm/s of shift, and a p electron +1.", "The remaining notes are on the crystal's structure and ground state.", "The magnetic order is undecided, since the lowest states are too close to rank with confidence."]}, "run_times": {"this_property": ["r²SCAN single point with electric field gradients, 2 runs (8 atoms, spin-polarised): 44 s (1,323 k-points) and 80 s (2,450 k-points) on 16 vCPUs (AMD EPYC).", "r²SCAN single point (8 atoms, 1,600 k-points, spin-polarised): 53 s on 16 vCPUs (AMD EPYC).", "Together these used 47 vCPU-minutes."]}}